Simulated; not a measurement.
{"formula": "Ba3Lu2O6", "space_group": "I4/mmm", "property": "shifts of the vibrations at Γ with pressure", "method": {"name": "harmonic modes at Γ, from force constants by perturbation theory in r²SCAN, in cells with 2% less and more volume, with the shape and atoms relaxed", "program": "The DFT code, with our own scripts for the modes and their slopes", "known_error": "In our tests on 14 insulators without moments, half of 62 measured slopes, all under 10 cm⁻¹ per GPa, were met within 0.4, and nine in ten within 1.1."}, "notes": ["A Grüneisen parameter is −d ln ν/d ln V, and a slope is that times the frequency over the bulk modulus, both at zero pressure and 0 K.", "In our tests, two codes' Grüneisen parameters differed by up to 0.15 for lines above 170 cm⁻¹, and mostly by up to 0.4 for those from 90 to 150, and none under 90 was compared. For a line near 90 cm⁻¹ that pressure softens fast, they were −5.9 and −4.4.", "Polar modes are taken at their transverse frequencies.", "Wavevectors q are in the reciprocal axes of the conventional cell.", "The remaining notes are on the crystal's structure and ground state.", "The gap in r²SCAN is typically 20 to 30% too narrow, by our tests."], "caution": "Some of these results are doubtful; see the notes after them.", "structure": {"cell": {"a": 4.296, "c": 21.443}, "sites": [["Ba", "2a", 0, 0, 0], ["Ba", "4e", 0, 0, 0.1825], ["Lu", "4e", 0, 0, 0.3982], ["O", "4e", 0, 0, 0.3021], ["O", "8g", 0, 0.5, 0.0838]], "relaxed_in": "r²SCAN", "starting_structure": "a calculated one, made by putting other elements into a structure from the Materials Project or the Crystallography Open Database and relaxing it with the learned potential PET-OMat"}, "values": {"highest_mode_slope_cm-1_per_GPa": 6.1, "highest_mode_gruneisen_parameter": 1.01, "least_gruneisen_parameter_of_modes_from_50_cm-1": -0.09, "modes": [{"frequency_cm-1": 54, "symmetry": "Eg", "allowed_in": "Raman", "gruneisen_parameter": 2.1, "slope_cm-1_per_GPa": 1.2, "kinetic_energy_and_motion": "Ba 65%, Lu 31%"}, {"frequency_cm-1": 70, "symmetry": "Eu", "allowed_in": "infrared", "gruneisen_parameter": 3.5, "slope_cm-1_per_GPa": 2.5, "kinetic_energy_and_motion": "Ba 81%"}, {"frequency_cm-1": 86, "symmetry": "Eg", "allowed_in": "Raman", "gruneisen_parameter": 3.5, "slope_cm-1_per_GPa": 3.1, "kinetic_energy_and_motion": "Lu 46%, O 27%, Ba 26%"}, {"frequency_cm-1": 107, "symmetry": "A2u", "allowed_in": "infrared", "gruneisen_parameter": 3.9, "slope_cm-1_per_GPa": 4.3, "kinetic_energy_and_motion": "Ba 56%, Lu 27%, O 17%"}, {"frequency_cm-1": 108, "symmetry": "Eu", "allowed_in": "infrared", "gruneisen_parameter": 1.9, "slope_cm-1_per_GPa": 2.1, "kinetic_energy_and_motion": "Ba 60%, O 23%, Lu 16%"}, {"frequency_cm-1": 111, "symmetry": "A1g", "allowed_in": "Raman", "gruneisen_parameter": 1.4, "slope_cm-1_per_GPa": 1.6, "kinetic_energy_and_motion": "Lu 90%"}, {"frequency_cm-1": 136, "symmetry": "A1g", "allowed_in": "Raman", "gruneisen_parameter": 1.9, "slope_cm-1_per_GPa": 2.6, "kinetic_energy_and_motion": "Ba 100%"}, {"frequency_cm-1": 140, "symmetry": "A2u", "allowed_in": "infrared", "gruneisen_parameter": 1.4, "slope_cm-1_per_GPa": 2.1, "kinetic_energy_and_motion": "Ba 91%"}, {"frequency_cm-1": 156, "symmetry": "Eu", "allowed_in": "infrared", "gruneisen_parameter": 0.2, "slope_cm-1_per_GPa": 0.4, "kinetic_energy_and_motion": "O 68%, Lu 23%"}, {"frequency_cm-1": 168, "symmetry": "B2u", "allowed_in": "neither Raman nor infrared", "gruneisen_parameter": 2.1, "slope_cm-1_per_GPa": 3.6, "kinetic_energy_and_motion": "O 100%"}, {"frequency_cm-1": 184, "symmetry": "Eg", "allowed_in": "Raman", "gruneisen_parameter": -0.09, "slope_cm-1_per_GPa": -0.2, "kinetic_energy_and_motion": "O 81%"}, {"frequency_cm-1": 226, "symmetry": "B1g", "allowed_in": "Raman", "gruneisen_parameter": 1.7, "slope_cm-1_per_GPa": 4.0, "kinetic_energy_and_motion": "O 100%"}, {"frequency_cm-1": 239, "symmetry": "Eu", "allowed_in": "infrared", "gruneisen_parameter": 1.58, "slope_cm-1_per_GPa": 3.9, "kinetic_energy_and_motion": "O 88%"}, {"frequency_cm-1": 253, "symmetry": "Eg", "allowed_in": "Raman", "gruneisen_parameter": 1.69, "slope_cm-1_per_GPa": 4.4, "kinetic_energy_and_motion": "O 91%"}, {"frequency_cm-1": 292, "symmetry": "A2u", "allowed_in": "infrared", "gruneisen_parameter": 0.63, "slope_cm-1_per_GPa": 1.9, "kinetic_energy_and_motion": "O 74%, Lu 22%"}, {"frequency_cm-1": 373, "symmetry": "A1g", "allowed_in": "Raman", "gruneisen_parameter": 0.73, "slope_cm-1_per_GPa": 2.8, "kinetic_energy_and_motion": "O 96%"}, {"frequency_cm-1": 470, "symmetry": "Eg", "allowed_in": "Raman", "gruneisen_parameter": 1.76, "slope_cm-1_per_GPa": 8.6, "kinetic_energy_and_motion": "O 97%; stretches Lu–O"}, {"frequency_cm-1": 473, "symmetry": "Eu", "allowed_in": "infrared", "gruneisen_parameter": 1.75, "slope_cm-1_per_GPa": 8.6, "kinetic_energy_and_motion": "O 97%; stretches Lu–O"}, {"frequency_cm-1": 578, "symmetry": "A1g", "allowed_in": "Raman", "gruneisen_parameter": 0.83, "slope_cm-1_per_GPa": 5.0, "kinetic_energy_and_motion": "O 94%; stretches Lu–O"}, {"frequency_cm-1": 578, "symmetry": "A2u", "allowed_in": "infrared", "gruneisen_parameter": 1.01, "slope_cm-1_per_GPa": 6.1, "kinetic_energy_and_motion": "O 96%; stretches Lu–O"}], "bulk_modulus_GPa": 96, "percent_change_of_axes_for_1_percent_of_volume": {"a": 0.29, "c": 0.41}}, "ground_state": {"method": "r²SCAN", "program": "dft", "energy_above_hull_meV_per_atom": 16, "magnetic_order": "none"}, "notes_on_the_results": {"notes": ["Its harmonic spectrum, by frozen waves, has a mode of 32i cm⁻¹ at q = (1/2, 1/2, 0), so the crystal may distort at 0 K, and all of this is for the undistorted structure."]}, "run_times": {"this_property": ["r²SCAN relaxation in a fixed cell, 5 runs (11 atoms, 243 k-points): from 6 s (2 steps) to 14 s (5 steps) on 16 vCPUs (AMD EPYC), summing to 49 s.", "r²SCAN DFPT Γ-point phonons with their ground state, 3 runs (11 atoms, 100 k-points): 19 to 26 s each on 16 vCPUs (AMD EPYC), summing to 69 s.", "Together these used 31 vCPU-minutes."]}}